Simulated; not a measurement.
{"formula": "ScZr6In", "space_group": "P4/mmm", "property": "electric field gradients and quadrupole couplings", "method": {"name": "r²SCAN", "program": "dft", "known_error": "In our tests on 74 crystals, 83 quadrupole couplings of various elements lay typically 10% from the measured ones, and within 25% four times in five, though small ones can be far off."}, "notes": ["The gradients are for atoms at rest. Vzz is the tensor's principal value of largest size. A coupling is the size of eQVzz/h, for the isotope's tabulated quadrupole moment Q (Stone, IAEA, INDC(NDS)-0833, 2021). A site's number counts its element's sites in the structure's order.", "Spin–orbit coupling is left out, which can move the gradients at and beside In. In our tests it moved some heavy elements' by next to nothing, and Bi's in Bi₂Se₃ by over half."], "caution": "Some of these results are doubtful; see the notes after them.", "structure": {"cell": {"a": 4.496, "c": 9.094}, "sites": [["Sc", "1a", 0, 0, 0], ["Zr", "1c", 0.5, 0.5, 0], ["Zr", "1d", 0.5, 0.5, 0.5], ["Zr", "4i", 0, 0.5, 0.2519], ["In", "1b", 0, 0, 0.5]], "relaxed_in": "r²SCAN", "starting_structure": "a calculated one from the Alexandria database"}, "values": {"sites": {"Sc": {"Vzz_1e21_V_per_m2": -1.46, "asymmetry": 0.0, "isotope": "45Sc", "quadrupole_coupling_size_MHz": 7.75, "highest_NQR_line_MHz": 1.66}, "Zr1": {"Vzz_1e21_V_per_m2": 0.24, "asymmetry": 0.0, "isotope": "91Zr", "quadrupole_coupling_size_MHz": 1.03, "highest_NQR_line_MHz": 0.308}, "Zr2": {"Vzz_1e21_V_per_m2": -1.14, "asymmetry": 0.0, "isotope": "91Zr", "quadrupole_coupling_size_MHz": 4.83, "highest_NQR_line_MHz": 1.45}, "Zr3": {"Vzz_1e21_V_per_m2": 1.01, "asymmetry": 0.21, "isotope": "91Zr", "quadrupole_coupling_size_MHz": 4.28, "highest_NQR_line_MHz": 1.27}, "In": {"Vzz_1e21_V_per_m2": 3.68, "asymmetry": 0.0, "Vzz_axis": "along c", "isotope": "115In", "quadrupole_coupling_size_MHz": 68.6, "highest_NQR_line_MHz": 11.4}}}, "ground_state": {"method": "r²SCAN", "program": "dft", "energy_above_hull_meV_per_atom": 56, "magnetic_order": "none"}, "notes_on_the_results": {"notes": ["By Löwdin's projections, In's p orbital along the axis of Vzz holds 0.89 electrons, and the two across it 0.93 each on average. These counts move charge from anions to cations, so they compare only between sites with like neighbours, and to about 0.03 electron. In our tests an imbalance of under 0.2 electron followed the gradient poorly.", "At Sc, Zr1, Zr2 and Zr3, a coarser mesh of k-points may change the gradient by up to a quarter, or by 0.04 × 10²¹ V/m² where it is small."]}, "run_times": {"this_property": ["r²SCAN single point with electric field gradients (8 atoms, 2,250 k-points): 11 s on 16 vCPUs (AMD EPYC).", "r²SCAN single point with electric field gradients (8 atoms, 980 k-points): 24 s on 4 vCPUs (AMD EPYC).", "r²SCAN single point (8 atoms, 486 k-points): 17 s on 4 vCPUs (AMD EPYC).", "Together these used 5.7 vCPU-minutes."]}}